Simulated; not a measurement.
{"formula": "Na6CdSi2", "space_group": "C2/m", "property": "band gap", "method": {"name": "HSE06, without phonons or spin–orbit coupling, but for the values that name the coupling", "program": "dft", "known_error": "In our tests on 27 semiconductors to which it gave under 1 eV, HSE06 missed the measured gap by 0.2 eV on average."}, "notes": ["The change that spin–orbit coupling makes to the gap is from HSE06 made self-consistent with it.", "Coordinates of k are in the reciprocal axes of the conventional cell."], "structure": {"cell": {"a": 9.956, "b": 5.182, "c": 9.081, "beta": 99.94}, "sites": [["Na", "4i", 0.1797, 0, 0.5815], ["Na", "4i", 0.2912, 0, 0.9206], ["Na", "4i", 0.4746, 0, 0.2728], ["Cd", "2a", 0, 0, 0], ["Si", "4i", 0.1571, 0, 0.2496]], "relaxed_in": "r²SCAN", "starting_structure": "a calculated one from the Open Quantum Materials Database"}, "values": {"band_gap_eV": 0.16, "gap_type": "indirect", "valence_top_at": "zone-boundary point k = (0, 0, 0.5)", "conduction_bottom_at": "Γ", "least_direct_gap_eV": 0.36, "least_direct_gap_at": "Γ", "band_gap_with_spin_orbit_eV": 0.16, "least_direct_gap_with_spin_orbit_eV": 0.36}, "ground_state": {"method": "r²SCAN", "program": "dft", "energy_above_hull_meV_per_atom": 30, "band_gap_eV": 0.12, "magnetic_order": "none"}, "run_times": {"this_property": ["HSE06 single point with band energies, 6 runs (9 atoms): from 11 s to 25 s (both of those: 81 k-points, bands at 5 k-points) on 16 vCPUs, summing to 2.0 min.", "r²SCAN+SOC single point with band energies (9 atoms, 64 k-points, with a search for the band edges over many further k-points): 9 s on 16 vCPUs (Intel Xeon).", "HSE06+SOC single point with band energies, 3 runs (9 atoms, 36 k-points): from 64 s (bands at 5 k-points) to 2.4 min (bands at 2 k-points) on 16 vCPUs (Intel Xeon), summing to 5.1 min.", "Together these used 1.9 vCPU-hours."]}}